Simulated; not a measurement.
{"series": "AlBrI3* → AlBrI2* + I*, on the clean faces of conductors", "what_changes": "the face", "about": "These values are gathered from the members' own records, and the series may have further members that aren't given here. A pair of members is compared in the methods that have both. The methods disagree on it if two put it in opposite orders, each by more than any stated margin, and it's otherwise too close to tell if one is within that margin. Signs are counted likewise. A percentage is null where the mean size is within the margin. Agreement between methods doesn't show that they're right.", "quantities": [{"quantity": "the reaction's energy, in eV", "methods_and_checks": ["Plane-wave PAW DFT. rev-vdW-DF2 made the structures and vibrations, from starts that learned potentials proposed, and r²SCAN+rVV10, optB88-vdW and RPBE are single points on those structures. optB88-vdW is close kin to rev-vdW-DF2, so their agreement shows little, and RPBE has no dispersion, so it binds large fragments too weakly. A star marks what is adsorbed. Each fragment is alone in its cell on a clean face, where a film that grows is crowded and rough. Energies are electronic, with no zero-point energy unless they say so. Against 9 binding energies of H, O and small molecules on Ru, Rh and Ir, derived from measurements, the mean absolute error was 0.33 eV (29% of the mean size) in rev-vdW-DF2, 0.49 (43%) in r²SCAN+rVV10, 0.33 (29%) in optB88-vdW and 0.29 (25%) in RPBE. In rev-vdW-DF2, all of them were too strong. RPBE's error is mostly that of NH₃ and two alkanes, which it binds too weakly or not at all. In rev-vdW-DF2, 7 differences between them of over 0.2 eV (0.61 on average) were 25% off, and 100% had the right sign. So rev-vdW-DF2 missed our pass mark (0.2 eV and 25%, with differences under 50% off and 85% right in sign). Trends between faces are barely tested. No measured case had a halogen, a precursor or a large ligand, or was on Mo or a compound. In all 26 whole reactions that were checked against tabulated enthalpies (of metal halides, carbonyls and RuO₄), all four methods put the way from the gaseous precursor to the film too far uphill, by a mean 1.6 to 1.9 eV a molecule (47% to 57% of the mean size). Their spread doesn't show this error, and how it's shared among the steps is unknown."], "members": [{"member": "Al₃Sc(111)", "rev-vdW-DF2": -0.9, "r²SCAN+rVV10": -0.91, "optB88-vdW": -0.82, "RPBE": -0.71}, {"member": "Al₃Ta(110)", "note": "AlBrI3* is 0.43 eV higher in rev-vdW-DF2 in the lowest pose found with no bond past the usual limit.", "rev-vdW-DF2": -0.69, "r²SCAN+rVV10": -0.81, "optB88-vdW": -0.7, "RPBE": -0.93}, {"member": "Al₃Ti(110)", "rev-vdW-DF2": -1.01, "r²SCAN+rVV10": -1.06, "optB88-vdW": -0.87, "RPBE": -0.82}, {"member": "D0₂₃-ZrAl₃(110)", "rev-vdW-DF2": -1.36, "r²SCAN+rVV10": -1.4, "optB88-vdW": -1.21, "RPBE": -1.18}, {"member": "γ-TiAl(110)", "rev-vdW-DF2": -0.59, "r²SCAN+rVV10": -0.69, "optB88-vdW": -0.68, "RPBE": -1.09}], "agreement": {"margin": 0.05, "all methods but RPBE": {"on_each_member's_sign": {"agree": 5, "disagree": 0}, "on_each_pair's_order": {"agree": 8, "disagree": 0, "too_close_to_tell": 2}}, "all methods": {"on_each_member's_sign": {"agree": 5, "disagree": 0}, "on_each_pair's_order": {"agree": 4, "disagree": 5, "too_close_to_tell": 1}}, "r²SCAN+rVV10 against rev-vdW-DF2": {"on_each_member's_sign": {"agree": 5, "disagree": 0}, "on_each_pair's_order": {"agree": 10, "disagree": 0}, "mean_difference": -0.064, "mean_absolute_difference_as_percent_of_the_mean_size": 7.0, "mean_absolute_difference_in_changes_between_members_as_percent_of_their_mean_size": 15.1}, "optB88-vdW against rev-vdW-DF2": {"on_each_member's_sign": {"agree": 5, "disagree": 0}, "on_each_pair's_order": {"agree": 8, "disagree": 0, "too_close_to_tell": 2}, "mean_difference": 0.054, "mean_absolute_difference_as_percent_of_the_mean_size": 10.3, "mean_absolute_difference_in_changes_between_members_as_percent_of_their_mean_size": 33.9}, "RPBE against rev-vdW-DF2": {"on_each_member's_sign": {"agree": 5, "disagree": 0}, "on_each_pair's_order": {"agree": 5, "disagree": 5}, "mean_difference": -0.036, "mean_absolute_difference_as_percent_of_the_mean_size": 28.6, "mean_absolute_difference_in_changes_between_members_as_percent_of_their_mean_size": 97.3}}}, {"quantity": "the barrier, as the rise from the reactants to the highest of them, the top and the products, in eV", "methods_and_checks": ["Plane-wave PAW DFT. rev-vdW-DF2 made the structures and vibrations, from starts that learned potentials proposed, and r²SCAN+rVV10, optB88-vdW and RPBE are single points on those structures. optB88-vdW is close kin to rev-vdW-DF2, so their agreement shows little, and RPBE has no dispersion, so it binds large fragments too weakly. A star marks what is adsorbed. Each fragment is alone in its cell on a clean face, where a film that grows is crowded and rough. Energies are electronic, with no zero-point energy unless they say so. Against 15 barriers of small molecules on Ru, Rh, Ir and NiAl, derived from measurements (three are those of functionals that match molecular beams, one of them RPBE), the mean absolute error was 0.41 eV (46% of the mean size) in rev-vdW-DF2, 0.50 (55%) in r²SCAN+rVV10, 0.35 (39%) in optB88-vdW and 0.16 (18%) in RPBE. On average rev-vdW-DF2 put the 7 from the gas 0.56 eV (77%) too low, the 5 splittings on the surface 0.29 eV (31%) too low and the 3 recombinations 0.28 eV (22%) too high. In rev-vdW-DF2, 29 differences between them of over 0.2 eV (0.87 on average) were 58% off, and 86% had the right sign. So rev-vdW-DF2 missed our pass mark (0.2 eV and 25%, with differences under 50% off and 85% right in sign). RPBE met it. Trends between faces are barely tested. No measured case had a halogen, a precursor or a large ligand, or was on Mo or a silicide. In all 26 whole reactions that were checked against tabulated enthalpies (of metal halides, carbonyls and RuO₄), all four methods put the way from the gaseous precursor to the film too far uphill, by a mean 1.6 to 1.9 eV a molecule (47% to 57% of the mean size). Their spread doesn't show this error, and how it's shared among the steps is unknown."], "members": [{"member": "Al₃Sc(111)", "rev-vdW-DF2": 0.19, "r²SCAN+rVV10": 0.25, "optB88-vdW": 0.24, "RPBE": 0.28}, {"member": "Al₃Ta(110)", "note": "The Al–I distance is already 3.35 Å in the minimum before this saddle, which is past what counts as a bond. AlBrI3* is 0.43 eV higher in rev-vdW-DF2 in the lowest pose found with no bond past the usual limit.", "rev-vdW-DF2": 0.06, "r²SCAN+rVV10": 0.07, "optB88-vdW": 0.05, "RPBE": 0.04}, {"member": "Al₃Ti(110)", "rev-vdW-DF2": 0.79, "r²SCAN+rVV10": 0.81, "optB88-vdW": 0.78, "RPBE": 0.71}, {"member": "D0₂₃-ZrAl₃(110)", "note": "On the lowest proposed path DFT found no saddle, and its start relaxed straight to the products.", "r²SCAN+rVV10": 0.22, "optB88-vdW": 0.13, "RPBE": 0.4}, {"member": "γ-TiAl(110)", "rev-vdW-DF2": 0.05, "r²SCAN+rVV10": 0.07, "RPBE": 0.0}]}]}